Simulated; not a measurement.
{"formula": "K2Mn3O7", "space_group": "P-1", "property": "refractive index and optical absorption", "method": {"name": "r²SCAN+U by independent particles, moved to HSE06's gap, without excitons, local fields, phonons or spin–orbit coupling", "program": "dft", "known_error": "We have no test on magnets, and in our tests on 54 other crystals with direct gaps over 1.2 eV, it missed the refractive index measured below the gap by 3% on average."}, "notes": ["In a magnet one shift for all transitions is crude, and those within an ion's own shell, which colour many such crystals, are missing.", "The onsets share the error of HSE06's gap. In our tests on 44 magnetic insulators of 3d metals, HSE06 missed the measured gap, mostly an edge of absorption, by 0.7 eV on average, and was usually too wide.", "Coordinates of k are in the reciprocal axes of the conventional cell.", "The remaining notes are on the crystal's structure and ground state.", "In our tests on oxides, the gap in r²SCAN with a U missed measured ones by 0.5 eV on average, and was about as often too wide as too narrow.", "r²SCAN+U can choose the wrong magnetic order, or give one to a crystal that really has none."], "caution": "The crystal's structure or ground state is in some doubt; see the notes after the results.", "values": {"refractive_index_at_long_wavelengths": 2.11, "electronic_permittivity": 4.46, "refractive_index_at_589_nm": 2.21, "refractive_index_at_589_nm_by_polarisation": {"at 28° from a": 2.01, "at 5° from c": 2.29, "at 64° from b": 2.3}, "birefringence_at_long_wavelengths": 0.243, "birefringence_at_589_nm": 0.29, "abbe_number": 16, "onset_of_direct_absorption_at_1_per_μm_eV": 3.46, "onset_above_band_gap_eV": 0.06, "onset_of_direct_absorption_at_10_per_μm_eV": 3.98, "direct_absorption_at_589_nm_per_μm": 0, "efficiency_of_an_ideal_solar_cell_0.5_μm_thick_by_direct_absorption_percent": 1.4}, "structure": {"cell": {"a": 7.044, "b": 7.626, "c": 7.59, "alpha": 109.89, "beta": 99.71, "gamma": 117.62}, "sites": [["K", "2i", 0.1888, 0.1954, 0.3928], ["K", "2i", 0.2491, 0.2941, -0.027], ["Mn", "2i", 0.1406, 0.6425, 0.4201], ["Mn", "2i", 0.2792, 0.7805, 0.8588], ["Mn", "2i", 0.4231, 0.9192, 0.2786], ["O", "2i", 0.0352, 0.3697, 0.2005], ["O", "2i", 0.1241, 0.7911, 0.2784], ["O", "2i", 0.1823, 0.5246, 0.614], ["O", "2i", 0.2496, 0.9067, 0.6788], ["O", "2i", 0.3562, 0.6897, 0.041], ["O", "2i", 0.3844, 0.0462, 0.1082], ["O", "2i", 0.4584, 0.8009, 0.4582]], "relaxed_in": "r²SCAN+U (U = 1.7 eV on Mn)", "starting_structure": "a guess, made by putting other elements into another crystal's structure, and relaxing or resizing it with learned potentials"}, "ground_state": {"method": "r²SCAN+U", "program": "dft", "energy_above_hull_meV_per_atom": 0, "magnetic_order": "ferromagnetic", "kind_of_order_is_decided_in_this_method": false}, "notes_on_the_results": {"notes": ["Every transition is moved up by 1.34 eV, which makes the least direct gap 3.43 eV, as in HSE06. The band gap in HSE06 is 3.40 eV, and without phonons nothing is absorbed between the two.", "The transition across r²SCAN+U's least direct gap, at a point near k = (0.11, −0.44, 0.47), is weak: its Kane energy 2|p|²/m is 0.01 eV, as a mean over polarisations. The first transition at that point whose mean Kane energy is 1 eV or more lies 1.63 eV higher.", "Some polarisation reaches 1 per μm at 3.45 eV, and at 3.71 eV all of them do, a spread of 0.26 eV. The first polarisation lies at 65° from b and the last at 28° from a, 87° apart.", "Up to 10 eV, the mean ε₂, smoothed by 0.1 eV, has a peak of 7.6 at 5.1 eV.", "The remaining notes are on the crystal's structure and ground state.", "The crystal's relaxation moved far from the starting structure.", "The magnetic order is undecided, since the lowest states are too close to rank with confidence.", "The gap depends on the order: in r²SCAN+U and on the same k-points, another state, with opposed spins and no net moment, has a gap that is 0.21 eV wider."]}, "run_times": {"this_property": ["HSE06 single point with band energies (24 atoms, 3×3×3 k-mesh, bands at 14 k-points, spin-polarised): 2.4 min on 16 vCPUs (Intel Xeon).", "r²SCAN+U single point with independent-particle optics (24 atoms, 180 k-points, 213 bands, k·p interpolation between the k-points, spin-polarised): 4.5 min on 16 vCPUs (Intel Xeon).", "r²SCAN+U single point with independent-particle optics (24 atoms, 180 k-points, 1 k-point for the optics, 64 empty bands, spin-polarised): 2.5 min on 16 vCPUs (Intel Xeon).", "Together these used 2.5 vCPU-hours."]}}